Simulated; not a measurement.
{"formula": "Ca2Ni3GaAs4", "space_group": "P-4m2", "property": "orbital make-up of the electronic states", "method": {"name": "r²SCAN, with Löwdin's projections of the states", "program": "our DFT code", "known_error": "In our tests on 61 crystals, our DFT code and VASP agreed within 0.05 eV on a centre and 1 point on a share nine times in ten, but another choice of orbitals often changes a share by 10 to 60% of itself, and typically moves a centre by 0.1 eV, or by 0.3 for an early metal's d and 0.7 for a metal's p."}, "notes": ["Our DFT code projects the states on free atoms' orbitals, made orthogonal by Löwdin's method, and our own script averages over energy, so counts and shares are approximate.", "A shell's centre is the mean energy of the middle 80% of its filled states, over all its element's atoms, and its marks are the means around their 10% and 90% points. Its count includes its share of the bonds, so a formally empty shell has one too.", "Energies are from the Fermi level, and states are counted down to −12 eV, or −17 for Ga 4s, Ga 4p, As 4s and As 4p. A shell may have gaps between its marks, so its centre is a mean and needn't be a level. Weight in a distant band can pull a mark far out, and the centre too.", "Densities of states are of both spins, and are converged to about 5%, except beside narrow peaks and in dips. Those at the Fermi level are averaged over about 0.1 eV, so beside a steep edge they take in its tail.", "The rest of the states lies in shells that aren't named, such as most elements' outer s, or in no orbital, as between the atoms. Most metals' empty p shells aren't projected on, so their neighbours' counts and shares take in part of that weight.", "The empty d shell of Ca is projected on for the shares, and not for the counts.", "The d shell of Ca is wide enough to take in part of the neighbours' states, so its weight at the Fermi level can be too high."], "values": {"filled_shells": {"Ni 3d": {"electrons_per_atom": 8.9, "centre_eV": -2.09, "lower_mark_eV": -4.0, "upper_mark_eV": -0.9}, "Ga 4s": {"electrons_per_atom": 1.2, "centre_eV": -7.68, "lower_mark_eV": -12.9, "upper_mark_eV": -1.7}, "Ga 4p": {"electrons_per_atom": 2.2, "centre_eV": null, "lower_mark_eV": null, "upper_mark_eV": -1.3}, "As 4s": {"electrons_per_atom": 1.7, "centre_eV": -11.83, "lower_mark_eV": -13.6, "upper_mark_eV": -5.8}, "As 4p": {"electrons_per_atom": 3.9, "centre_eV": -4.29, "lower_mark_eV": -7.1, "upper_mark_eV": -1.2}}, "states_at_the_fermi_level_per_eV_per_atom": 0.45, "mean_states_per_eV_per_atom_in_ranges_from_the_fermi_level": {"−1.5 to 0 eV": 0.75, "−0.3 to 0 eV": 0.39, "0 to 0.3 eV": 0.4, "0 to 1.5 eV": 0.29}, "shares_at_the_fermi_level_percent": {"Ni 3d": 45, "As 4p": 30, "Ca 3d": 7, "As 4s": 5, "Ga 4s": 4, "Ga 4p": 3, "the rest": 6}, "states_at_the_fermi_level_per_eV_per_atom_of_its_element": {"Ca 3d": 0.16, "Ni 3d": 0.67, "Ga 4s": 0.18, "Ga 4p": 0.15, "As 4s": 0.056, "As 4p": 0.33}}, "structure": {"cell": {"a": 4.16, "c": 9.871}, "sites": [["Ca", "2g", 0, 0.5, 0.2634], ["Ni", "1a", 0, 0, 0], ["Ni", "2g", 0, 0.5, 0.6163], ["Ga", "1b", 0.5, 0.5, 0], ["As", "1c", 0.5, 0.5, 0.5], ["As", "1d", 0, 0, 0.5], ["As", "2g", 0, 0.5, 0.8531]], "relaxed_in": "r²SCAN", "starting_structure": "a calculated one from the Alexandria database"}, "ground_state": {"method": "r²SCAN", "program": "our DFT code", "energy_above_hull_meV_per_atom": 112, "magnetic_order": "none"}, "notes_on_the_results": {"notes": ["Part of Ga 4p lies far down, among the s bands, which pull its lower mark down to −12.2 eV, and can pull its centre too, which comes out at −5.53 eV, so neither is given as a value.", "Within 1.5 eV of the Fermi level the density of states, per eV and atom and averaged over about 0.1 eV, is highest (1.51) at −1.45 eV. It stays above half of that from −2.58 to −0.83 eV, which reaches beyond those 1.5 eV. Within 1.5 eV of the Fermi level it is lowest (0.23) at +0.90 eV."]}, "run_times": {"this_property": ["Our DFT code, r²SCAN single point with density of states, 2 runs (10 atoms, 324 k-points, 1,792-point k-mesh for the density of states): 27 s each on 16 vCPUs (AMD EPYC).", "Of these, the runs added for the analysis of the shells (methods run: r²SCAN) used 7.2 vCPU-minutes.", "Of these, the runs added for the analysis of the Fermi level (methods run: r²SCAN) used 7.2 vCPU-minutes.", "A calculation may also rest on runs that weren't added for it."]}}